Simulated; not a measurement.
{"formula": "BaY2PtO5", "space_group": "P4/mbm", "property": "surface energy and band edges", "of": {"face": "(1 0 1)", "termination": "Y, with O at 0.23 Å beneath it as cut"}, "method": {"name": "r²SCAN on a slab, with HSE06 for the band edges that are marked so", "program": "dft", "known_error": "In our tests on ten faces, ionisation energies were on average 0.4 eV off in HSE06 and 0.8 in r²SCAN, and up to 1.1 and 1.7 too low (MgO), and seven faces' affinities 0.3 and 0.4 eV off on average, and up to 0.9 and 1.2; the surface energy is untested."}, "notes": ["The band edges are the crystal's own, and leave out the face's states in the gap.", "The cut breaks 13.9 Y–O (2.22 to 2.50 Å), 10.4 Ba–O (2.94 to 2.96 Å) and 3.5 Pt–O (2.01 Å) bonds per nm², for the two new faces together.", "The slab is bare and stoichiometric. A learned potential (PET-OMat) chose its cut and starting positions, from which r²SCAN relaxed it, with its middle held. A reconstruction may have been missed.", "The remaining notes are on the crystal's structure and ground state.", "In our tests on compounds of Rh, Ir, Pd, Pt or Au with oxygen or a halogen, the gap in r²SCAN was typically 30 to 50% narrower than HSE06's, which may itself be too wide.", "With spin–orbit coupling a gap in r²SCAN is usually too narrow, so it needn't be nearer the real one than the gap without."], "values": {"surface_energy_J_per_m2": 1.34, "ionisation_energy_eV": 4.28, "electron_affinity_eV": 1.17, "ionisation_energy_hse06_eV": 4.93, "electron_affinity_hse06_eV": 0.87, "gap_at_face_eV": 1.3, "empty_surface_states_below_conduction_bottom_eV": 1.81, "tensile_surface_stress_averaged_over_directions_N_per_m": 1.0, "outer_atoms_move_out_from_slab_middle_A": {"Y": -0.32}}, "structure": {"cell": {"a": 6.542, "c": 5.887}, "sites": [["Ba", "2a", 0, 0, 0], ["Y", "4h", 0.1743, 0.6743, 0.5], ["Pt", "2d", 0, 0.5, 0], ["O", "2b", 0, 0, 0.5], ["O", "8k", 0.3606, 0.8606, 0.2616]], "relaxed_in": "r²SCAN", "starting_structure": "a calculated one from the Alexandria database", "slab": {"atoms": 90, "thickness_A": 21.9, "surface_cell": {"a": 6.54, "b": 8.8, "gamma": 90.0}}}, "ground_state": {"method": "r²SCAN", "program": "dft", "energy_above_hull_meV_per_atom": 8, "magnetic_order": "none"}, "notes_on_the_results": {"notes": ["The values leave out spin–orbit coupling, which takes the crystal's gap from 3.11 to 2.92 eV, and can move both band edges."]}, "run_times": {"this_property": ["The learned potential PET-OMat, first guess at the structure, which DFT may not use (18 atoms): 7 s on 4 vCPUs (Intel Xeon).", "The learned potential PET-OMat, screening and relaxations of candidate slabs, 3 runs (at most 128 atoms): from 1.7 min (1 face) to 6.7 min (12 faces) on 16 vCPUs, summing to 11 min.", "r²SCAN relaxation in a fixed cell, 6 runs (6 k-points, cell with vacuum): from 52 s (54 atoms, 7 steps) to 4.3 min (108 atoms, 7 steps) on 16 vCPUs, summing to 13 min.", "r²SCAN single point, 8 runs (cell with vacuum): from 12 s (72 atoms, 4 k-points) to 2.5 min (108 atoms, 8 k-points) on 16 vCPUs, summing to 10 min.", "r²SCAN single point, 5 runs: from 24 s (18 atoms, 72 k-points) to 75 s (72 atoms, 2 k-points, cell with vacuum) on 4 vCPUs (Intel Xeon), summing to 4.2 min.", "r²SCAN single point with band energies, 3 runs (cell with vacuum): from 3.8 min (90 atoms, 12 k-points, bands at 16 k-points) to 4.6 min (108 atoms, 8 k-points, bands at 14 k-points) on 16 vCPUs (Intel Xeon), summing to 12 min.", "r²SCAN single point with band energies, 2 runs (18 atoms, 36 k-points, bands at 1 k-point): 12 to 13 s each on 4 vCPUs (Intel Xeon).", "HSE06 single point with band energies (18 atoms, 36 k-points, bands at 7 k-points): 19 s on 16 vCPUs (Intel Xeon).", "HSE06 single point, 3 runs (cell with vacuum): from 92 s (54 atoms, 4 k-points) to 3.6 min (72 atoms, 4 k-points) on 16 vCPUs (Intel Xeon), summing to 7.0 min.", "Together these used 15 vCPU-hours.", "These runs were for 3 cuts of its faces together."]}}